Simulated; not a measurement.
{"formula": "Ca3PtBi2", "space_group": "Pnma", "property": "band gap", "method": {"name": "HSE06, without phonons or spin–orbit coupling, but for the values that name the coupling", "program": "dft", "known_error": "In our tests on nine compounds of Pd, Pt or Ir without moments, none an oxide, fluoride or chloride, HSE06 missed the measured gap by 0.3 eV on average, either way."}, "notes": ["HSE06's band edges were sought on its k-mesh, at points where the ground state's bands lie at or near their edges, and where its own levels pointed to a narrower gap. So a place that symmetry doesn't fix is usually taken from those bands, and is only rough.", "The change that spin–orbit coupling makes to the gap is from HSE06 made self-consistent with it.", "Coordinates of k are in the reciprocal axes of the conventional cell."], "caution": "Some of these results are doubtful; see the notes after them.", "values": {"band_gap_eV": 0.23, "gap_type": "indirect", "valence_top_at": "zone-boundary point k = (0, 0, 0.5)", "conduction_bottom_at": "near k = (0.4, 0, 0)", "least_direct_gap_eV": 0.28, "least_direct_gap_at": "near k = (0.33, 0, 0)", "band_gap_with_spin_orbit_eV": 0.1, "least_direct_gap_with_spin_orbit_eV": 0.21}, "structure": {"cell": {"a": 12.503, "b": 4.626, "c": 11.874}, "sites": [["Ca", "4c", 0.0546, 0.25, 0.1235], ["Ca", "4c", 0.238, 0.25, 0.7977], ["Ca", "4c", 0.3834, 0.25, 0.0457], ["Pt", "4c", 0.1214, 0.25, 0.3666], ["Bi", "4c", -0.0003, 0.25, 0.6971], ["Bi", "4c", 0.3066, 0.25, 0.5008]], "relaxed_in": "r²SCAN+rVV10", "starting_structure": "a calculated one from the Alexandria database"}, "ground_state": {"method": "r²SCAN+rVV10", "program": "dft", "energy_above_hull_meV_per_atom": 25, "band_gap_eV": 0.0, "band_gap_with_spin_orbit_eV": 0.0, "magnetic_order": "none"}, "notes_on_the_results": {"notes": ["In so narrow a gap the coupling may have inverted the bands, which this calculation doesn't check.", "The remaining notes are on the crystal's structure and ground state.", "The ground state's bands, in r²SCAN+rVV10, touch or overlap only slightly, and that functional can close a real gap."]}, "run_times": {"this_property": ["HSE06 single point with band energies, 3 runs (24 atoms, 20 k-points): from 78 s (bands at 9 k-points) to 1.7 min (bands at 7 k-points) on 32 vCPUs (Intel Xeon), summing to 4.5 min.", "HSE06 single point with band energies, 3 runs (24 atoms, 6 k-points): from 27 s (bands at 9 k-points) to 34 s (bands at 6 k-points) on 16 vCPUs (AMD EPYC), summing to 88 s.", "HSE06+SOC single point with band energies, 3 runs (24 atoms, 20 k-points): from 12 min (bands at 7 k-points) to 15 min (bands at 2 k-points) on 16 vCPUs, summing to 40 min.", "Together these used 13 vCPU-hours."]}}